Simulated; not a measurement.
{"formula": "HfNiRhZn", "space_group": "I-4m2", "property": "optical response and colour of a metal", "method": {"name": "r²SCAN", "program": "dft", "known_error": "In our tests on 21 metals, its reflectance near 633 nm missed the measured one by 4 percentage points in the median, but by 19 to 28 in copper, TiN and AuAl₂, and in an earlier test by 38 in VN."}, "notes": ["The spectrum is that of independent particles, without local fields or spin–orbit coupling. The free electrons' damping isn't calculated, but taken as 0.1 eV. The transitions between bands are smeared by 0.1 eV, and their lifetimes, which would smooth peaks and dips, are left out.", "A reflectance is a flat surface's at normal incidence, and the colour is that of its mirror reflection in daylight. They and ε are means over polarisations. The film is free-standing and has that mean ε, and the sunlight is AM1.5G. The sphere is far smaller than the wavelength, and a value for a range is a mean over photon energy. The dip is the lowest clear local minimum from 390 to 750 nm, and its place is only rough.", "The lowest plasmon is taken as the first energy at which ε₁ rises through zero with an ε₂ under 2, or under 5 if that zero is sharp. The strongest peak of energy loss can lie far higher. Over 8 eV ε₁ often grazes zero, so the plasmon can be many eV wide, and another zero could have counted. Its energy hasn't been tested against measurement."], "values": {"unscreened_plasma_energy_of_free_electrons_eV": 4.88, "least_unscreened_plasma_energy_over_polarisations_eV": 2.82, "polarisation_of_plasmon_and_onset": "along c", "lowest_plasmon_eV": 14.6, "interband_onset_eV": null, "reflectance_percent": {"450 nm": 45, "550 nm": 48, "633 nm": 53, "650 nm": 55}, "permittivity_at_633_nm": {"ε1": -1.1, "ε2": 19}, "dip_in_reflectance": {"wavelength_nm": 500, "reflectance_percent": 45}, "interband_ε2": {"0.5 eV": 20, "0.75 eV": 28, "1 eV": 33, "1.25 eV": 27, "1.5 eV": 24, "2 eV": 18, "3 eV": 17, "5 eV": 12}, "plasmonic_quality_−ε1/ε2_at_633_nm": 0.06, "colour_CIELAB": {"L*": 75, "a*": 3, "b*": 3, "C*": 4}, "sunlight_absorbed_by_an_opaque_piece_percent": 42, "daylight_through_a_10_nm_film_percent": 28, "width_of_hyperbolic_range_eV": 0.0, "absorption_of_a_small_sphere_in_water_um2_per_um3": {"400 to 700 nm": 15, "700 to 1350 nm": 4.6}, "mean_interband_ε2_from_800_to_2500_nm": 27}, "structure": {"cell": {"a": 4.062, "c": 6.988}, "sites": [["Hf", "2a", 0, 0, 0], ["Ni", "2c", 0, 0.5, 0.25], ["Rh", "2d", 0, 0.5, 0.75], ["Zn", "2b", 0, 0, 0.5]], "relaxed_in": "r²SCAN", "starting_structure": "a calculated one from the Alexandria database"}, "ground_state": {"method": "r²SCAN", "program": "dft", "energy_above_hull_meV_per_atom": 46, "magnetic_order": "none"}, "notes_on_the_results": {"notes": ["The free electrons' plasma energy is 4.88 eV (2.8 across c and 7.5 along c). The plasmon is given for light polarised along c, where the crystal conducts best. That polarisation's ε₁ first rises through zero at 2.03 eV, but with an ε₂ of 8.8 that is too damped to count as a plasmon. The lowest zero that is sharp, or has little loss, is the plasmon at 14.60 eV.", "Up to 8 eV, the mean ε₂ of the transitions between bands has a local peak of 33 at 1.0 eV. For light polarised along c, the ε₂ of the transitions between bands is already over 1 at 0.3 eV, the lowest energy that is looked at, so no onset is given. A clear window, in which it stays under 1 just above the plasmon, is looked for only where the plasmon lies under 5 eV.", "At 633 nm, by axis, ε is −0.87 + 24i across c and −1.7 + 8.7i along c. Depending on the polarisation, it reflects 58% across c and 44% along c, a contrast of 13 points by the unrounded values.", "The absorption of a small sphere of it in water has no strong, clear peak between 0.5 and 5 eV, but rises to 41 μm² per μm³ by 5 eV. The sphere's plasmon needs ε₁ near −3.5 and a small ε₂.", "From 0.42 eV to 1.89 eV, ε₁ is negative for one polarisation and positive for another, and that is the widest of several such stretches. But to count as hyperbolic it has to be larger in size than ε₂ in both, and no such range is 0.05 eV wide. Within that stretch it comes nearest at 0.68 eV, where ε is 27 + 29i across c and −93 + 39i along c."]}, "run_times": {"this_property": ["r²SCAN single point with independent-particle optics (4 atoms, 1,024 k-points, 71 bands, k·p interpolation between the k-points): 65 s on 4 vCPUs (AMD EPYC)."]}}